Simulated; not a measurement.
{"fragment": "CHCHC", "formula": "C3H2", "covered_by": "O*, 10 in the cell, or 9.8 a nm²", "face": "Ru(0001)", "about": "Part of a network of reactions for the thermal atomic layer deposition of Ru on itself. The slab was cut from the crystal at rev-vdW-DF2's lattice (a = 2.711, c = 4.276 Å), and is 6.4 Å thick, with its lowest 50% of atoms held. In rev-vdW-DF2's tests of this slab with Cl, CO and an adatom, a finer k-mesh than the energies' moved an energy of adsorption by up to 0.01 eV (0.5%), a wider cell (where the site was the same) by 0.01 eV (0.6%), and more held layers by 0.07 eV (3.3%), where the percentages are of those energies' mean size.", "method": "Plane-wave PAW DFT in our DFT code. rev-vdW-DF2 made the structures and vibrations, from starts that learned potentials proposed, and r²SCAN+rVV10, optB88-vdW and RPBE are single points on those structures. optB88-vdW is close kin to rev-vdW-DF2, so their agreement shows little. RPBE has no dispersion, so it binds large fragments too weakly, to the slab and to each other. A star marks what is adsorbed. Energies are electronic, with no zero-point energy unless they say so. PET-MAD ran with D3 dispersion. The slab is Ru64, with its lowest 32 atoms held, in a cell of 1.02 nm² by 22.5 Å, with a dipole correction. Its k-mesh is 2×2 shifted for structures and 3×3 shifted for energies, which are extrapolated from a Gaussian smearing of 0.2 eV. Each energy had a search for lower electronic states. rev-vdW-DF2's also tested for a magnet, and the other methods have spin only where it found one. In a bond or a structure the slab's atoms are marked (s) and the layer's (l), and z is from the slab's highest atom under the layer alone. Atoms count as bonded within 1.22 times the sum of their covalent radii plus 0.1 Å, and hollows of different stacking aren't told apart. Wavenumbers are with the slab held still, so by the reduced mass the stretch of a bond to one of its atoms is too low, by up to about half where that atom is much the lighter. The layer is held still too, so the stretch of a heavy atom's bond to one of its light atoms can be several times too low. The layer's copies are spectators, and whatever the equation names is added to them. Every structure has that same count, which stay whole on the slab but are arranged anew, and its energy is taken against the layer alone, as its own search arranged it, which needn't be the lowest way. What is added can squeeze the spectators into the rest of a small cell, which can cost more than on a wide face at this coverage. Only a metal atom that is added, bare or in a complex, may bond to spectators, and not if one of its ligands is their like. Any other bond to one counts as another species, and so as another step. Whether such a layer would form, or last at a process's temperature, isn't tested here.", "the_layer_alone_in_rev-vdW-DF2": {"copies_by_their_bonds": {"O to 3 Ru": 10}}, "known_errors": ["Against 9 binding energies of H, O and small molecules on Ru, Rh and Ir, derived from measurements, the mean absolute error was 0.33 eV (29% of the mean size) in rev-vdW-DF2, 0.49 (43%) in r²SCAN+rVV10, 0.33 (29%) in optB88-vdW and 0.29 (25%) in RPBE. In rev-vdW-DF2, all of them were too strong. RPBE's error is mostly that of NH₃ and two alkanes, which it binds too weakly or not at all. In rev-vdW-DF2, 7 differences between them of over 0.2 eV (0.61 on average) were 25% off, and 100% had the right sign. So rev-vdW-DF2 missed our pass mark (0.2 eV and 25%, with differences under 50% off and 85% right in sign). Trends between faces are barely tested. No measured case had a halogen, a precursor or a large ligand, or was on Mo or a compound.", "That check is of clean faces. Among spectators only two values were checked, water's binding among O on Ru and CO's barrier to burning among O on Rh (with 0.44 of a layer, against the measured 0.5), and the mean absolute error was 0.18 eV (20% of the mean size) in rev-vdW-DF2, 0.33 (37%) in r²SCAN+rVV10, 0.18 (21%) in optB88-vdW and 0.27 (30%) in RPBE. These are too few for a pass.", "A lower arrangement may exist. A fragment that is no step's reactant has seldom had such a start.", "Of 161 random states and tops on covered faces, a search twice as long from another seed found one lower by over 0.1 eV for 29 (18%), by 1.12 eV at most, and only a higher one for 25. It found one for 1 of the 2 that had none.", "In 14 random cases with no spin in the narrower cells, VASP's r²SCAN+rVV10 gave the saddles' heights over their two ends within 0.008 eV of this program's on average (1.0% of their mean size), and 0.04 eV at worst."], "search": "The learned potential PET-MAD relaxed 72 starts, and then 32 changes to the lowest. Some were set aside, as it bonded to a spectator (12 starts); it broke up (6 starts); a spectator rose out of contact with the slab (4 starts). Another learned potential relaxed the lowest again. DFT relaxed 4 of the proposed structures.", "reaction": "3 CH4(g) → CHCHC* + 5 H2(g)", "its_energy_eV": {"covered": {"rev-vdW-DF2": 3.84, "r²SCAN+rVV10": 4.08, "optB88-vdW": 3.97, "RPBE": 5.12, "range": "1.28 eV, 30% of their mean size (0.24 eV without RPBE)", "signs": "agree"}, "clean": {"rev-vdW-DF2": 2.56, "r²SCAN+rVV10": 2.81, "optB88-vdW": 2.69, "RPBE": 3.69}}, "rise_from_the_clean_face_eV": {"rev-vdW-DF2": 1.28, "r²SCAN+rVV10": 1.26, "optB88-vdW": 1.28, "RPBE": 1.43, "range": "0.17 eV, 13% of their mean size (0.02 eV without RPBE)", "signs": "agree"}, "in_rev-vdW-DF2": {"bonded": "C to 3 Ru; C to 1 Ru; C to 2 Ru", "bonded_on_the_clean_face": "C to 3 Ru; C to 1 Ru; C to 2 Ru", "bonds_to_the_slab_Å": {"C1–Ru(s)": [1.98, 2.0, 2.09], "C2–Ru(s)": [2.24], "C4–Ru(s)": [2.08, 2.24]}, "own_bonds_Å": {"C1–C2": 1.42, "C2–H3": 1.1, "C2–C4": 1.43, "C4–H5": 1.1}, "bader_charge_e": -0.56, "bader_charges_e": {"C1": -0.42, "C2": -0.04, "H3": 0.1, "C4": -0.28, "H5": 0.08}, "work_function_eV": {"the_layer_alone": 6.38, "with_it": 5.78}, "wavenumbers_cm-1": "235 280 364 437 495 562 662 776 896 1058 1148 1194 1315 2986 3022", "to_the_nearest_spectators_Å": ["H5–O(l) 2.76", "C4–O(l) 2.94", "C1–O(l) 3.02"], "structure_Å": "C1 0.00 0.00 1.27; C2 0.26 -1.13 2.10; H3 -0.41 -1.41 2.92; C4 1.30 -2.00 1.66; H5 1.48 -2.88 2.29; Ru(s) -0.06 -1.60 -0.07; Ru(s) -1.37 0.76 0.02; Ru(s) 1.23 0.78 -0.06; Ru(s) 2.55 -1.62 0.04; O(l) 1.26 -5.40 1.17; O(l) 3.94 -0.77 1.20; O(l) 2.62 1.50 1.20"}, "run_times": ["a search for a fragment's layers with the learned potential PET-MAD (82 atoms): 707 s on 16 vCPUs (AMD EPYC).", "anneals by molecular dynamics, and relaxations with a learned potential, and not DFT (74 atoms): 107 s on one shared H100.", "relaxations with a learned potential, and not DFT, 2 runs (74 to 79 atoms): 1 to 2 s each on one shared H100.", "rev-vdW-DF2 relaxation of a slab in our DFT code, 8 runs (74 to 79 atoms): 36 to 277 s each on 16 vCPUs (AMD EPYC, Intel Xeon).", "rev-vdW-DF2 single point on a slab in our DFT code, with a search for lower electronic states, 3 runs (74 to 79 atoms): 18 to 284 s each on 16 vCPUs (AMD EPYC).", "a search for a fragment's poses with the learned potential PET-MAD (69 atoms): 114 s on 16 vCPUs (AMD EPYC).", "a search for a fragment's poses among spectators with the learned potential PET-MAD (79 atoms): 305 s on 16 vCPUs (Intel Xeon).", "r²SCAN+rVV10 single point on a slab in our DFT code, with a search for lower electronic states, 2 runs (74 to 79 atoms): 125 to 158 s each on 16 vCPUs (AMD EPYC).", "optB88-vdW single point on a slab in our DFT code, with a search for lower electronic states, 2 runs (74 to 79 atoms): 40 to 131 s each on 16 vCPUs (AMD EPYC, Intel Xeon).", "RPBE single point on a slab in our DFT code, with a search for lower electronic states, 2 runs (74 to 79 atoms): 33 to 46 s each on 16 vCPUs (AMD EPYC).", "rev-vdW-DF2 force constants of an adsorbate by finite differences in our DFT code (79 atoms): 348 s on 16 vCPUs (AMD EPYC)."]}